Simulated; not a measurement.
{"formula": "TlH2AsO4", "space_group": "I-42d", "property": "refractive index and optical absorption", "method": {"name": "r²SCAN by independent particles, moved to HSE06's gap, without excitons, local fields, phonons or spin–orbit coupling", "program": "dft", "known_error": "In our tests on 54 crystals with direct gaps over 1.2 eV, it missed the refractive index measured below the gap by 3% on average, while Abbe numbers were about a quarter too high, and absorption near the edge was often only half the measured."}, "notes": ["The onsets share the error of HSE06's gap. In our tests on 56 compounds of Tl, Pb or Bi, HSE06 without spin–orbit coupling missed the measured gap by 0.5 eV on average, and was usually too wide.", "Coordinates of k are in the reciprocal axes of the conventional cell.", "The remaining notes are on the crystal's structure and ground state.", "The gap in r²SCAN is typically 20 to 30% too narrow, by our tests.", "With spin–orbit coupling a gap in r²SCAN is usually too narrow, so it needn't be nearer the real one than the gap without."], "caution": "Some of these results are doubtful; see the notes after them.", "values": {"refractive_index_at_long_wavelengths": 1.79, "electronic_permittivity": 3.21, "refractive_index_at_589_nm": 1.83, "refractive_index_at_589_nm_by_polarisation": {"across c": 1.84, "along c": 1.8}, "birefringence_at_long_wavelengths": 0.034, "birefringence_at_589_nm": 0.035, "abbe_number": 34, "onset_of_direct_absorption_at_1_per_μm_eV": 5.59, "onset_above_band_gap_eV": 0.14, "onset_of_direct_absorption_at_10_per_μm_eV": 5.6, "direct_absorption_at_589_nm_per_μm": 0, "efficiency_of_an_ideal_solar_cell_0.5_μm_thick_by_direct_absorption_percent": 0.0}, "structure": {"cell": {"a": 7.715, "c": 7.434}, "sites": [["Tl", "4a", 0, 0, 0], ["H", "8d", 0.3506, 0.25, 0.125], ["As", "4b", 0, 0, 0.5], ["O", "16e", 0.0942, 0.6539, 0.8801]], "relaxed_in": "r²SCAN", "starting_structure": "a calculated one, made by putting other elements into a structure from the Materials Project or the Crystallography Open Database and relaxing it with the learned potential PET-OMat"}, "ground_state": {"method": "r²SCAN", "program": "dft", "energy_above_hull_meV_per_atom": 13, "magnetic_order": "none"}, "notes_on_the_results": {"notes": ["Every transition is moved up by 0.83 eV, which makes the least direct gap 5.59 eV, as in HSE06. The band gap in HSE06 is 5.46 eV, and without phonons nothing is absorbed between the two.", "The transition across r²SCAN's least direct gap, at a point near k = (0.43, 0.27, 0.55), is allowed: its Kane energy 2|p|²/m is 1.63 eV, as a mean over polarisations (1.2 across c and 2.5 along c).", "Up to 13 eV, the mean ε₂, smoothed by 0.1 eV, has 5 peaks, of which the lowest in energy and the most prominent are 2.5 at 5.8 eV, 4.4 at 6.9 eV, 3.5 at 8.3 eV and 3.5 at 8.9 eV.", "Spin–orbit coupling, which is left out, narrows the least direct gap by 0.18 eV, and may move the onsets by as much.", "The remaining notes are on the crystal's structure and ground state.", "The crystal lies 13 meV per atom above another structure of this formula, one built by analogy with a form of KH₂AsO₄, in space group Fdd2."]}, "run_times": {"this_property": ["HSE06 single point with band energies (16 atoms, 3×3×3 k-mesh, bands at 6 k-points): 20 s on 16 vCPUs (Intel Xeon 6975P-C).", "r²SCAN single point with independent-particle optics (16 atoms, 72 k-points, 36-point k-mesh for the optics, 102 bands, k·p interpolation between the k-points): 51 s on 4 vCPUs (Intel Xeon).", "r²SCAN single point with independent-particle optics (16 atoms, 72 k-points, 1 k-point for the optics, 31 empty bands): 25 s on 4 vCPUs (Intel Xeon).", "Together these used 10 vCPU-minutes."]}}